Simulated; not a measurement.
{"material": "amorphous SiO₂/largely crystalline HfO₂ with an oxide layer of Zr", "family": "dipole layers between amorphous silica and largely crystalline hafnia", "design": {"dopant": "Zr", "codopant": null, "share": 50}, "added_cations_1e14_per_cm2": {"Zr": 7.26}, "method": "Learned potentials made this structure. NEP89 quenched the two films, and PET-MAD relaxed them, and then, with every mass set to 25 u, melted the middle of the stack at 5000 K, held it at 3200 K for 4.5 ps, cooled it to 1400 K in 9 ps and then to 100 K, and relaxed it. r²SCAN at 500 eV (PAW, Γ point, dipole correction) then relaxed it for up to 12 steps, towards 0.12 eV/Å. Atoms tagged 0 stayed where the potentials put them, and those tagged 2 moved as one body. The undoped stacks' and crystalline oxides' values were calculated beforehand in the DFT code, with the same PAW files. A threshold shift is the vacuum step of a blank, which is the same stack with a layer of HfO₂, less this stack's.", "check_against_measurements": "This method missed its check: for six elements, differences between mean shifts were 0.32 V off, where 0.25 was allowed and predicting no change gives 0.44. That supports a large change's direction, and not its size. The other quantities are unchecked. No measured shift was compared for Zr.", "limits": "There is no silicon channel, gate metal or fixed charge, and the layer was put at the interface by hand. The potentials have no explicit long-range electrostatics. PET-MAD's energies favour large dipoles more than r²SCAN's do, so it probably exaggerates differences between layers. The slab's free faces can set its gap. The melt's height is fixed by an assumed volume for each oxide, which the added thickness mostly repeats.", "note": "This is one small glass. Its step scatters from glass to glass by 0.6 to 1.2 V, depending on the layer, so only the mean of many is a prediction. A state's shares are as the DFT code divides it among the atoms, and another division would give other shares.", "zero_of_the_shifts": "The blank only adds HfO₂ to HfO₂, which should shift nothing, yet its vacuum step lies 0.26 ± 0.05 V from that of the stack with no layer, for an unknown cause. So the zero of these shifts is unsure by about that much, and those from the blank were mostly more negative than the measured ones. This layer's mean shift is negative from the blank and positive from the stack with no layer, so the calculation doesn't show which way it moves a threshold.", "threshold_shift_of_all_cells_V": {"mean": -0.075, "standard_error": 0.065, "cells": 125, "mean_from_the_stack_with_no_layer": 0.199}, "r2SCAN": {"vacuum_step_hafnia_less_silica_eV": -0.748, "slab_gap_eV": 4.152, "highest_filled_state_shares": {"Si": 0.0, "O": 0.95, "Hf": 0.05, "Zr": 0.0}, "lowest_empty_state_shares": {"Si": 0.03, "O": 0.33, "Hf": 0.0, "Zr": 0.64}, "threshold_shift_V": -0.778, "largest_force_left_eV_per_angstrom": 0.112, "dopants": {"Zr": {"effective_coordination_number": 4.83, "oxygen_bond_angstrom": 2.048, "share_of_its_oxygens_on_Si": 0.66, "share_of_its_oxygens_on_Hf": 0.24}}, "Si_O_Si_bridges": 39, "oxygens_on_one_Si": 18, "O_O_bonds": 0}, "structure_from_the_learned_potentials": {"cell_angstrom": [10.5, 10.5, 29.0], "elements": "Si Si O O Si O Si O Si Si O O O O O O Si O O Si O O Si O O O O O Si O O O O Si O O Si Si O O Si O Si Si O O Si Si O O O O O O Si O O O O O O O Si O O Si O Si Si O O Si O O O Hf Hf O Hf Hf O Hf Hf O O O O O O Hf O O O O O O O O O Hf Hf O O O Hf Hf O O O Hf O O O O Hf O Hf O O Hf Hf O Hf Hf Hf Hf O O O O O Hf O Hf O O O O O Hf O O O Hf O Zr O O O Zr Zr Zr O O O O O O Zr Zr O Zr O O Zr O O O", "tags": "101011110001111000100001101100000001100111100011101010011100011000010001112212221112122122111221222121121112122221211122121121211122221121211122111111111111111111111111", "positions_angstrom": [[1.024, 4.239, 11.293], [3.743, 7.962, 6.102], [0.966, 4.182, 14.647], [6.683, 7.696, 7.998], [8.86, 7.652, 12.196], [1.233, 7.756, 9.463], [7.183, 10.413, 11.765], [2.773, 5.669, 9.179], [7.82, 4.75, 7.156], [2.595, 2.684, 7.432], [5.491, 1.182, 6.269], [3.463, 3.142, 14.925], [5.311, 0.7, 18.401], [4.181, 1.384, 10.433], [6.26, 10.184, 10.437], [7.615, 5.301, 8.674], [2.109, 6.927, 8.412], [10.08, 1.79, 8.268], [6.197, 6.582, 10.448], [6.416, 6.373, 8.882], [4.412, 10.348, 8.231], [3.906, 3.559, 7.751], [4.159, 0.345, 6.695], [3.413, 0.6, 13.896], [7.8, 4.085, 18.314], [9.396, 4.462, 6.992], [7.089, 4.445, 12.054], [6.246, 10.429, 13.02], [6.806, 7.455, 6.386], [1.114, 6.364, 7.28], [6.284, 1.548, 8.765], [2.072, 2.208, 8.868], [2.573, 7.153, 5.25], [4.028, 4.717, 8.872], [5.128, 5.672, 8.219], [0.456, 3.923, 9.781], [10.175, 8.267, 9.568], [6.64, 1.864, 7.2], [7.368, 5.939, 6.13], [7.481, 6.931, 12.623], [4.258, 2.015, 14.132], [1.61, 5.714, 11.514], [10.385, 3.056, 14.83], [9.496, 8.738, 6.458], [3.752, 9.564, 5.802], [1.523, 3.654, 6.759], [3.472, 9.475, 13.928], [0.562, 2.331, 9.431], [4.427, 4.012, 10.292], [0.493, 5.216, 5.063], [4.922, 6.002, 12.564], [6.892, 3.44, 6.923], [2.313, 3.216, 11.588], [9.544, 8.254, 8.019], [1.056, 6.641, 5.688], [9.322, 7.33, 10.642], [10.313, 9.666, 10.347], [0.376, 1.597, 10.847], [3.296, 7.754, 7.667], [2.926, 1.389, 6.541], [8.011, 1.134, 6.802], [10.148, 4.054, 12.153], [3.85, 2.785, 11.23], [10.473, 7.84, 5.505], [5.292, 7.533, 5.77], [9.605, 1.288, 6.774], [10.063, 10.273, 6.393], [5.227, 0.572, 9.489], [0.107, 3.94, 6.054], [7.954, 8.522, 5.916], [10.096, 2.412, 5.666], [6.408, 5.918, 11.935], [2.872, 5.879, 19.65], [7.787, 7.542, 18.342], [1.615, 4.093, 22.12], [8.334, 0.592, 23.502], [6.641, 2.358, 18.736], [4.333, 7.598, 21.927], [3.088, 0.594, 23.512], [5.749, 2.344, 22.402], [10.482, 0.571, 18.141], [1.314, 9.397, 18.471], [1.257, 2.342, 18.3], [9.585, 4.096, 21.916], [0.192, 2.303, 20.126], [9.584, 0.595, 21.92], [4.384, 2.348, 23.878], [2.48, 0.629, 18.142], [4.334, 0.598, 21.924], [0.501, 5.844, 22.402], [0.054, 4.132, 18.291], [1.172, 6.304, 16.363], [8.115, 2.335, 20.14], [9.583, 7.596, 21.917], [1.614, 7.596, 22.122], [5.415, 9.267, 20.208], [9.632, 2.347, 23.876], [7.192, 9.345, 23.926], [7.191, 5.84, 23.931], [6.678, 9.387, 18.598], [5.749, 9.344, 22.404], [0.218, 7.58, 18.504], [2.433, 4.124, 17.578], [1.941, 2.345, 23.937], [9.248, 7.586, 19.845], [9.262, 0.597, 19.788], [4.246, 6.106, 15.966], [1.942, 9.345, 23.936], [0.198, 9.45, 20.23], [3.086, 7.594, 23.514], [6.863, 0.594, 22.11], [4.334, 4.102, 21.926], [1.614, 0.594, 22.124], [5.28, 7.415, 18.277], [0.501, 2.344, 22.406], [5.371, 2.404, 20.314], [6.694, 5.806, 18.73], [5.407, 5.847, 20.306], [9.633, 9.341, 23.876], [8.338, 7.591, 23.503], [9.262, 4.086, 19.834], [7.19, 2.342, 23.925], [3.875, 0.679, 19.744], [3.96, 7.679, 19.788], [0.5, 9.344, 22.405], [1.226, 5.801, 18.381], [6.864, 4.094, 22.112], [2.845, 9.391, 20.006], [5.339, 4.096, 18.331], [2.83, 2.517, 19.735], [6.86, 7.592, 22.118], [3.086, 4.094, 23.513], [9.632, 5.842, 23.873], [8.337, 4.092, 23.501], [0.17, 5.77, 20.262], [2.611, 8.853, 15.19], [4.383, 5.845, 23.888], [8.363, 0.004, 15.243], [1.94, 5.845, 23.933], [4.018, 4.155, 19.787], [0.381, 9.073, 16.408], [0.284, 2.183, 16.188], [4.385, 9.347, 23.883], [5.746, 5.842, 22.409], [7.775, 0.646, 18.271], [4.288, 7.953, 16.417], [9.953, 7.411, 13.353], [8.829, 3.585, 14.635], [8.206, 1.243, 11.828], [8.508, 3.228, 12.714], [0.846, 7.731, 14.886], [10.176, 0.232, 12.067], [2.335, 6.438, 14.084], [8.131, 5.819, 20.153], [0.406, 9.808, 13.795], [2.838, 8.027, 17.918], [8.182, 9.359, 20.049], [5.567, 1.64, 15.037], [10.251, 0.246, 15.516], [6.409, 10.358, 15.015], [8.414, 9.3, 12.095], [3.085, 6.712, 12.349], [3.048, 8.725, 12.553], [6.057, 9.183, 16.654], [2.65, 4.82, 15.615], [4.632, 2.606, 12.644], [10.24, 1.781, 13.726], [4.894, 8.918, 14.521]]}, "structure_after_r2SCAN": {"cell_angstrom": [10.5, 10.5, 29.0], "elements": "Si Si O O Si O Si O Si Si O O O O O O Si O O Si O O Si O O O O O Si O O O O Si O O Si Si O O Si O Si Si O O Si Si O O O O O O Si O O O O O O O Si O O Si O Si Si O O Si O O O Hf Hf O Hf Hf O Hf Hf O O O O O O Hf O O O O O O O O O Hf Hf O O O Hf Hf O O O Hf O O O O Hf O Hf O O Hf Hf O Hf Hf Hf Hf O O O O O Hf O Hf O O O O O Hf O O O Hf O Zr O O O Zr Zr Zr O O O O O O Zr Zr O Zr O O Zr O O O", "tags": "101011110001111000100001101100000001100111100011101010011100011000010001112212221112122122111221222121121112122221211122121121211122221121211122111111111111111111111111", "positions_angstrom": [[0.904, 4.282, 11.242], [3.743, 7.962, 6.102], [0.676, 4.222, 14.43], [6.683, 7.696, 7.998], [8.634, 7.668, 12.07], [1.197, 7.732, 9.469], [6.961, 10.404, 11.708], [2.764, 5.668, 9.18], [7.82, 4.75, 7.156], [2.595, 2.684, 7.432], [5.491, 1.182, 6.269], [3.106, 3.266, 14.913], [4.206, 0.689, 18.098], [4.161, 1.441, 10.436], [6.116, 10.111, 10.357], [7.615, 5.301, 8.674], [2.109, 6.927, 8.412], [10.08, 1.79, 8.268], [6.108, 6.674, 10.406], [6.416, 6.373, 8.882], [4.412, 10.348, 8.231], [3.906, 3.559, 7.751], [4.159, 0.345, 6.695], [2.966, 0.788, 13.686], [6.672, 4.133, 17.952], [9.396, 4.462, 6.992], [6.791, 4.505, 11.919], [5.934, 10.458, 12.893], [6.806, 7.455, 6.386], [1.114, 6.364, 7.28], [6.284, 1.548, 8.765], [2.072, 2.208, 8.868], [2.573, 7.153, 5.25], [4.028, 4.717, 8.872], [5.128, 5.672, 8.219], [0.452, 3.971, 9.691], [10.133, 8.243, 9.554], [6.64, 1.864, 7.2], [7.368, 5.939, 6.13], [7.289, 6.95, 12.601], [3.868, 2.129, 14.099], [1.474, 5.752, 11.578], [9.999, 3.19, 14.615], [9.496, 8.738, 6.458], [3.752, 9.564, 5.802], [1.523, 3.654, 6.759], [2.89, 9.667, 13.745], [0.554, 2.365, 9.412], [4.405, 4.03, 10.294], [0.493, 5.216, 5.063], [4.679, 6.183, 12.477], [6.892, 3.44, 6.923], [2.206, 3.27, 11.521], [9.544, 8.254, 8.019], [1.056, 6.641, 5.688], [9.176, 7.324, 10.555], [10.211, 9.653, 10.308], [0.282, 1.649, 10.818], [3.296, 7.754, 7.667], [2.926, 1.389, 6.541], [8.011, 1.134, 6.802], [9.943, 4.091, 11.957], [3.756, 2.84, 11.214], [10.473, 7.84, 5.505], [5.292, 7.533, 5.77], [9.605, 1.288, 6.774], [10.063, 10.273, 6.393], [5.173, 0.607, 9.472], [0.107, 3.94, 6.054], [7.954, 8.522, 5.916], [10.096, 2.412, 5.666], [6.172, 6.002, 11.89], [1.694, 5.982, 19.387], [6.743, 7.56, 18.006], [0.329, 4.149, 21.81], [7.049, 0.648, 23.192], [5.482, 2.389, 18.386], [3.047, 7.654, 21.616], [1.802, 0.65, 23.201], [4.463, 2.4, 22.091], [9.416, 0.617, 17.795], [0.26, 9.431, 18.232], [0.194, 2.376, 18.14], [8.3, 4.152, 21.606], [-1.023, 2.329, 19.845], [8.298, 0.651, 21.61], [3.098, 2.404, 23.568], [1.4, 0.673, 17.9], [3.048, 0.654, 21.614], [-0.784, 5.9, 22.092], [-1.027, 4.145, 18.002], [0.514, 6.304, 16.168], [6.925, 2.378, 19.792], [8.297, 7.651, 21.606], [0.328, 7.652, 21.811], [4.19, 9.414, 19.966], [8.346, 2.403, 23.566], [5.906, 9.401, 23.615], [5.906, 5.896, 23.62], [5.55, 9.449, 18.402], [4.463, 9.4, 22.094], [-0.83, 7.608, 18.198], [1.515, 4.142, 17.541], [0.655, 2.4, 23.627], [8.114, 7.612, 19.504], [8.108, 0.642, 19.447], [3.776, 6.065, 16.153], [0.656, 9.401, 23.626], [-1.014, 9.493, 19.901], [1.8, 7.65, 23.203], [5.578, 0.65, 21.8], [3.048, 4.158, 21.616], [0.328, 0.65, 21.813], [4.294, 7.651, 18.134], [-0.785, 2.4, 22.095], [4.187, 2.432, 19.974], [5.535, 5.856, 18.364], [4.201, 5.872, 19.944], [8.347, 9.396, 23.566], [7.052, 7.647, 23.192], [8.063, 4.13, 19.494], [5.905, 2.398, 23.615], [2.768, 0.691, 19.478], [2.813, 7.748, 19.5], [-0.786, 9.4, 22.094], [0.111, 5.813, 18.131], [5.578, 4.15, 21.801], [1.65, 9.413, 19.787], [4.21, 4.077, 18.017], [1.666, 2.518, 19.579], [5.575, 7.648, 21.808], [1.8, 4.15, 23.202], [8.347, 5.898, 23.563], [7.051, 4.148, 23.191], [-1.066, 5.826, 19.945], [2.014, 9.193, 15.061], [3.098, 5.901, 23.578], [7.802, 0.074, 15.055], [0.655, 5.901, 23.622], [2.841, 4.188, 19.437], [-0.35, 9.114, 16.187], [-0.29, 2.325, 16.001], [3.1, 9.403, 23.572], [4.461, 5.898, 22.099], [6.68, 0.678, 17.925], [3.5, 8.004, 16.172], [9.748, 7.407, 13.191], [8.496, 3.802, 14.352], [7.959, 1.24, 11.69], [8.254, 3.296, 12.465], [0.383, 7.848, 14.785], [9.929, 0.274, 11.94], [2.17, 6.693, 14.23], [6.919, 5.85, 19.816], [-0.083, 9.905, 13.697], [1.929, 8.198, 17.593], [7.008, 9.4, 19.782], [5.071, 1.602, 15.064], [9.65, 0.377, 15.37], [5.864, 10.318, 14.882], [8.18, 9.295, 11.985], [2.818, 6.9, 12.409], [2.374, 8.889, 12.409], [5.213, 9.168, 16.403], [2.169, 4.85, 15.673], [4.441, 2.718, 12.682], [9.828, 1.882, 13.573], [4.273, 8.917, 14.194]]}, "run_times": ["melt and quench of 2 cells with the learned potential PET-MAD, 64 runs (168 atoms): 2,068 to 5,684 s each on 4 vCPUs (AMD EPYC, Intel Xeon).", "r²SCAN relaxation, 127 runs (168 atoms): 86 to 1,013 s each on 16 vCPUs (AMD EPYC, Intel Xeon).", "HSE06 single point, 4 runs (168 atoms): 453 to 601 s each on 16 vCPUs (AMD EPYC)."]}